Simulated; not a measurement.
{"formula": "CsSn2(AsO4)3", "space_group": "R-3c", "property": "band gap under pressure", "method": {"name": "r²SCAN, from cells of slightly less and more volume with the shape and atoms relaxed, at 0 K", "program": "dft", "known_error": "In our tests of r²SCAN on nine mostly stiff crystals without moments, the gap's dE/d ln V was on average 1.0 eV from the measured one and its dE/dP 7 meV per GPa, though a soft crystal's error per GPa can be many times that."}, "notes": ["The slopes leave out spin–orbit coupling, which can change them.", "The remaining notes are on the crystal's structure and ground state.", "The gap in r²SCAN is typically 20 to 30% too narrow, by our tests."], "values": {"gap_slope_with_pressure_meV_per_GPa": 118, "gap_slope_with_log_volume_eV": -11.4, "least_direct_gap_slope_with_log_volume_eV": -11.4, "hydrostatic_bulk_modulus_GPa": 96.5}, "structure": {"cell": {"a": 8.7, "c": 25.483}, "sites": [["Cs", "6b", 0, 0, 0], ["Sn", "12c", 0, 0, 0.153], ["As", "18e", 0.2766, 0, 0.25], ["O", "36f", 0.0355, 0.1967, 0.8974], ["O", "36f", 0.0856, 0.2199, 0.1991]], "relaxed_in": "r²SCAN", "starting_structure": "a calculated one from the Materials Cloud three-dimensional crystals database, as copied in the data set Massive Atomic Diversity"}, "ground_state": {"method": "r²SCAN", "program": "dft", "energy_above_hull_meV_per_atom": 0, "band_gap_eV": 3.08, "band_gap_with_spin_orbit_eV": 3.09, "magnetic_order": "none"}, "notes_on_the_results": {"notes": ["With 2% less and more volume (steps of 0.02 in ln V), and the shape and atoms relaxed, the pressure changes by +1.97 and −1.89 GPa, which is a bulk modulus of 96.5 GPa. Each 1% of volume changes a by 0.46% and c by 0.07%.", "The r²SCAN gap changes by +224 meV when squeezed and by −231 meV when stretched, so dE/d ln V is −11.38 eV and dE/dP is 118.0 meV per GPa.", "The gap stays direct, so the least direct gap has nearly the same slope."]}, "run_times": {"this_property": ["r²SCAN relaxation in a fixed cell, 5 runs (36 atoms, 108 k-points): from 21 s (3 steps) to 56 s (7 steps) on 16 vCPUs (AMD EPYC), summing to 2.5 min.", "r²SCAN single point with band energies, 3 runs (36 atoms, 25 k-points, bands at 24 k-points): 11 to 16 s each on 16 vCPUs (AMD EPYC), summing to 39 s.", "Together these used 50 vCPU-minutes."]}}